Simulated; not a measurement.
{"formula": "NaBeGaCl4", "space_group": "P2_1/m", "property": "relaxed structure and formation energy", "method": {"name": "r²SCAN", "program": "dft", "known_error": "On layered and molecular crystals in our tests, it missed measured formation enthalpies by 0.09 eV per atom on average, and without dispersion forces made volumes 4% too large. Its competing phases and elements may have used any of our builds. Put on one zero, their energies agreed within 0.13 meV per atom in nine of ten, but about one magnetic run in fifty ended in another state."}, "notes": ["A learned potential took the relaxation's first steps, and DFT finished it. No distortion of lower symmetry was looked for, except any that an order of spins or orbitals brings, so the crystal may be unstable against one.", "The hull is built from a list of measured and predicted phases of these elements, in the same method. Most of those were relaxed by a learned potential and then loosely by DFT, which in a few left the potential's cell as it was.", "A label such as Cl1 counts that element's sites, in the structure's order.", "The formation energy is relative to bcc Na, hcp Be, α-Ga and Cl₂ molecules.", "Our list of phases has no other structure of this formula, so none was compared.", "The gap of a halide in r²SCAN is typically 25 to 35% too narrow, by our tests."], "values": {"formation_energy_eV_per_atom": -1.516, "energy_above_hull_meV_per_atom": 73, "cohesive_energy_eV_per_atom": 3.36, "band_gap_eV": 4.53, "gap_is_direct": false, "least_direct_gap_eV": 4.8, "density_g_per_cm3": 2.43, "volume_Å3_per_atom": 23.74, "magnetic_order": "none", "dimensions_of_bonding": 2, "is_polar": false, "nearest_neighbours_Å": {"Be–Cl": 2.0, "Na–Cl": 2.76, "Ga–Cl": 2.88}, "neighbours": {"Na": "8 Cl (6 at 2.76 to 2.93 and 2 at 3.53 Å) and 2 Be at 3.35 and 3.41 Å [1 more Cl at 3.97 Å]", "Be": "4 Cl (1 at 2.00 and 3 at 2.04 Å) [BeCl₄ tetrahedron, angles 105 to 112°]", "Ga": "8 Cl (3 at 2.88 to 2.90 and 5 at 3.40 to 3.45 Å)", "Cl1": "1 Be at 2.00 Å, 1 Na at 2.76 Å and 3 Ga (1 at 3.41 and 2 at 3.45 Å)", "Cl2": "1 Be at 2.04 Å, 3 Na (1 at 2.82 and 2 at 3.53 Å) and 1 Ga at 2.88 Å", "Cl3": "1 Be at 2.04 Å, 2 Na at 2.89 and 2.93 Å and 2 Ga at 2.90 and 3.40 Å"}, "shortest_distances_of_other_pairs_Å": {"Be–Ga": 3.78, "Na–Ga": 3.83}, "lowest_mixture_of_other_formulas": [{"formula": "NaGaCl3", "space_group": "P2_1/m", "share_of_atoms": 0.357, "formation_energy_eV_per_atom": -1.616, "structure_is_by_analogy": true}, {"formula": "BeCl2", "space_group": "I4_1/acd", "share_of_atoms": 0.321, "formation_energy_eV_per_atom": -1.651, "structure_is_from": "the Materials Project"}, {"formula": "Na2BeCl4", "space_group": "Pnma", "share_of_atoms": 0.25, "formation_energy_eV_per_atom": -1.925, "structure_is_from": "the Materials Project"}, {"formula": "Ga", "share_of_atoms": 0.071}], "energy_above_that_mixture_meV_per_atom": 73}, "structure": {"cell": {"a": 6.487, "b": 6.649, "c": 8.107, "beta": 108.09}, "sites": [["Na", "2e", 0.2291, 0.25, 0.0636], ["Be", "2e", 0.7727, 0.25, 0.1872], ["Ga", "2e", 0.2578, 0.25, 0.5989], ["Cl", "2e", 0.5957, 0.25, 0.3501], ["Cl", "2e", 0.5859, 0.25, 0.9337], ["Cl", "4f", 0.0262, 0.5065, 0.77]], "relaxed_in": "r²SCAN", "before_relaxation": {"source": "a calculated one from the Alexandria database", "space_group": "P2_1/m", "cell": {"a": 6.591, "b": 6.749, "c": 8.118, "beta": 107.6}, "sites": [["Na", "2e", 0.2279, 0.25, 0.0594], ["Be", "2e", 0.7696, 0.25, 0.1886], ["Ga", "2e", 0.2652, 0.25, 0.5939], ["Cl", "2e", 0.5877, 0.25, 0.3482], ["Cl", "2e", 0.5907, 0.25, 0.9357], ["Cl", "4f", 0.0315, 0.5099, 0.7659]]}}, "notes_on_the_results": {"notes": ["Through its 8 Cl, Na shares faces with 2 Ga, edges with 4 Na, 4 Be and 2 Ga, and corners with 2 Na and 4 Ga. Through its 4 Cl, Be shares edges with 4 Na and 3 Ga, and corners with 2 Ga. Through its 8 Cl, Ga shares faces with 2 Na, edges with 2 Na, 3 Be and 4 Ga, and corners with 4 Na, 2 Be and 2 Ga.", "The strongest bonds, judged by their lengths, form layers, and the shortest contact between those is Ga–Cl at 3.40 Å.", "No moments survive from a start with parallel spins.", "The band gap is indirect, from a point near k = (0, 0.33, 0.5) to Γ. The least direct gap lies at a point near k = (0.01, 0.37, 0.48). Here k is in the reciprocal axes of the conventional cell."]}, "run_times": {"relaxation_and_ground_state": ["The learned potential PET-MAD, first guess at the structure, which DFT may not use (14 atoms): 8 s on 4 vCPUs (AMD EPYC).", "r²SCAN single point (14 atoms, 30 k-points, spin-polarised): 28 s on 4 vCPUs (Intel Xeon).", "r²SCAN relaxation, 2 runs (14 atoms): 14 s (30 k-points, 8 steps) and 14 s (120 k-points, 2 steps) on 16 vCPUs (Intel Xeon).", "r²SCAN single point with band energies, 2 runs (14 atoms, 30 k-points): 8 s (bands at 44 k-points) and 10 s (bands at 76 k-points) on 16 vCPUs (Intel Xeon).", "r²SCAN single point with band energies (14 atoms, 30 k-points, bands at 39 k-points): 32 s on 4 vCPUs (Intel Xeon).", "Together these used 17 vCPU-minutes."]}}